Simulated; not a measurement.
{"material": "amorphous Ti₀.₈B₀.₂O₁.₆₃N₀.₁₈ on monolayer WS₂", "family": "amorphous insulators on monolayer channels", "design": {"channel": "WS2", "host": "Ti", "guest": "B", "share": 0.2, "nitrogen": 0.1}, "what": "one cell of amorphous Ti₀.₈B₀.₂O₁.₆₃N₀.₁₈", "formula": "Ti32B8N8O64", "method": "Quenched from the melt with the learned potential PET-MAD, which also gave the vibrations, and relaxed with its cell in r²SCAN (our DFT code). The gap with vibrations is from one snapshot, so its difference from the gap at rest is noisy. A gap is at Γ. It passes over one filled level for every 20 anions, and up to as many empty ones that are spread over fewer than ten atoms. The number of empty levels that are passed over is 0 in r²SCAN, 0 in HSE06, and in dielectric-dependent PBE0 0 at rest and 2 in the snapshot. So those four gaps may not all end on the same level. With no empty level passed over in each, and the same filled ones, the gaps would be 2.84, 3.87, 4.57 and 4.39 eV. Our DFT code is version 0.2.0, and VASP is version 6.6.1, in our patched build r10. PET-MAD gives forces in two ways, as the gradient of its energy and by a quicker direct prediction, which needn't agree with it. This cell was quenched with the gradient, and the glasses in the method's own check against measurements with the direct forces. The optical permittivity is from r²SCAN in VASP.", "check_against_measurements": {"summary": "This method failed its check, against 20 barriers for holes by photoemission on MoS₂ and WS₂ of one or more layers. A change of insulator was 1.31 eV off (root mean square), where 0.5 was allowed and predicting no change gives 1.28. The values were 1.0 eV off, and the worst, one each of TiO₂ and ZnO, 2.5 eV. Three changes of channel on silica were 0.95 eV off, against 0.57. Six conduction edges by internal photoemission were from 0.4 eV too low to 1.4 eV too high. These figures are from before hydrogen was tethered to the anions in the melt. The channel's gap, which the barrier for electrons subtracts, is unchecked, as are the density, the permittivity and the bonds.", "properties": {}}, "caveats": ["By our own rule, a cell is partly crystallised if its cations' strongest Bragg peak is over half a perfect crystal's. Glassy ones have 0.15 to 0.4 of it, and some lie between.", "The hybrid's gaps of these glasses can miss those of real films by about 2 eV either way. Silica's is 9.9 eV against a measured 8.9 (Afanas'ev and Stesmans, 2000)."], "quench_ps": 14.1, "partly_crystallised": false, "density_g_cm3": 2.91, "optical_permittivity_zz": 4.12, "gap_ev": {"r2scan": 2.84, "hse06": 3.866, "dielectric_dependent_pbe0": 4.566, "dielectric_dependent_pbe0_with_vibrations": 4.522}, "cations": {"B": {"anions_around": 3.0, "median_bond_angstrom": 1.369}, "Ti": {"anions_around": 5.125, "median_bond_angstrom": 1.919}}, "largest_force_left_ev_angstrom": 0.051, "structure_from_learned_potential": {"lattice_angstrom": [[11.672, 0.0, 0.0], [0.0, 11.672, 0.0], [0.0, 0.0, 11.672]], "sites_fractional": [["O", 0.7814, 0.6675, 0.2413], ["Ti", 0.2444, 0.5677, 0.8926], ["Ti", 0.7072, 0.3811, 0.5864], ["B", 0.9808, 0.8573, 0.6871], ["Ti", 0.9316, 0.059, 0.8431], ["O", 0.0984, 0.2383, 0.1785], ["O", 0.4746, 0.9994, 0.7963], ["O", 0.6625, 0.7683, 0.6558], ["Ti", 0.6251, 0.3522, 0.861], ["N", 0.6062, 0.7651, 0.3728], ["O", 0.8356, 0.6478, 0.8173], ["Ti", 0.7384, 0.1388, 0.3685], ["Ti", 0.6249, 0.3786, 0.324], ["O", 0.7254, 0.3167, 0.7373], ["O", 0.7304, 0.5271, 0.5825], ["O", 0.852, 0.0106, 0.9724], ["O", 0.5653, 0.4877, 0.7836], ["O", 0.268, 0.2956, 0.4747], ["O", 0.4511, 0.9442, 0.2475], ["B", 0.2557, 0.4083, 0.5], ["Ti", 0.9656, 0.791, 0.1676], ["Ti", 0.7835, 0.7878, 0.7581], ["B", 0.9629, 0.2705, 0.9783], ["Ti", 0.2174, 0.8221, 0.0147], ["O", 0.4928, 0.7539, 0.7745], ["O", 0.8598, 0.5264, 0.0688], ["Ti", 0.9655, 0.5569, 0.7684], ["N", 0.1617, 0.4783, 0.4503], ["O", 0.6347, 0.4346, 0.1665], ["Ti", 0.7658, 0.9008, 0.0336], ["O", 0.8858, 0.3463, 0.5768], ["Ti", 0.7645, 0.3795, 0.0755], ["O", 0.9058, 0.2191, 0.8893], ["O", 0.791, 0.7131, 0.4635], ["O", 0.6616, 0.2056, 0.2417], ["O", 0.9285, 0.5529, 0.4], ["Ti", 0.9525, 0.2641, 0.2453], ["N", 0.3534, 0.9095, 0.9966], ["Ti", 0.9606, 0.7092, 0.4693], ["O", 0.0721, 0.306, 0.9639], ["Ti", 0.9095, 0.2784, 0.7265], ["O", 0.2289, 0.4942, 0.0358], ["Ti", 0.4657, 0.9789, 0.0965], ["Ti", 0.9821, 0.4473, 0.5006], ["O", 0.0978, 0.5859, 0.8403], ["O", 0.1165, 0.6849, 0.4595], ["O", 0.2814, 0.1683, 0.7474], ["N", 0.4771, 0.1408, 0.077], ["Ti", 0.2758, 0.5786, 0.184], ["Ti", 0.4131, 0.2767, 0.0139], ["O", 0.8875, 0.1231, 0.708], ["O", 0.7158, 0.314, 0.4334], ["O", 0.5422, 0.3881, 0.5923], ["O", 0.0365, 0.3474, 0.3673], ["O", 0.7048, 0.471, 0.9522], ["Ti", 0.1592, 0.2151, 0.8316], ["O", 0.1269, 0.8492, 0.8821], ["O", 0.9155, 0.4255, 0.8091], ["O", 0.3372, 0.317, 0.1437], ["O", 0.0683, 0.2831, 0.7235], ["O", 0.2704, 0.6184, 0.3408], ["O", 0.6667, 0.1158, 0.5147], ["N", 0.8857, 0.1526, 0.3263], ["O", 0.2697, 0.2605, 0.952], ["O", 0.6194, 0.5231, 0.3853], ["O", 0.8391, 0.3955, 0.2412], ["O", 0.4871, 0.418, 0.9828], ["Ti", 0.55, 0.9139, 0.3654], ["Ti", 0.7626, 0.8064, 0.3274], ["Ti", 0.1891, 0.3325, 0.0954], ["N", 0.473, 0.1637, 0.5872], ["O", 0.9267, 0.7791, 0.6197], ["O", 0.2394, 0.7113, 0.1285], ["O", 0.3342, 0.5087, 0.7803], ["O", 0.6972, 0.9705, 0.3431], ["O", 0.9958, 0.5531, 0.613], ["B", 0.1284, 0.4165, 0.342], ["Ti", 0.4284, 0.3003, 0.5087], ["Ti", 0.4012, 0.8687, 0.841], ["Ti", 0.647, 0.6438, 0.4802], ["O", 0.4952, 0.2516, 0.8386], ["O", 0.8703, 0.7517, 0.0305], ["O", 0.4313, 0.573, 0.1553], ["O", 0.9035, 0.2816, 0.079], ["N", 0.6282, 0.9753, 0.0713], ["O", 0.0929, 0.8817, 0.6821], ["O", 0.0096, 0.6407, 0.1978], ["O", 0.8254, 0.8824, 0.1853], ["O", 0.1687, 0.4426, 0.2375], ["O", 0.7197, 0.8283, 0.8844], ["Ti", 0.4328, 0.1406, 0.743], ["B", 0.1881, 0.6029, 0.419], ["B", 0.1658, 0.8732, 0.7758], ["Ti", 0.5506, 0.5312, 0.0709], ["O", 0.9062, 0.9026, 0.7687], ["O", 0.3462, 0.4524, 0.5592], ["O", 0.0817, 0.8636, 0.108], ["O", 0.2967, 0.7092, 0.9138], ["N", 0.6811, 0.2621, 0.994], ["O", 0.2787, 0.8858, 0.7494], ["Ti", 0.4582, 0.507, 0.682], ["B", 0.5546, 0.7273, 0.6823], ["O", 0.4885, 0.3191, 0.3676], ["O", 0.5165, 0.6451, 0.6023], ["B", 0.556, 0.0851, 0.5352], ["Ti", 0.8834, 0.5566, 0.231], ["Ti", 0.6352, 0.1435, 0.0927], ["Ti", 0.78, 0.6326, 0.979], ["O", 0.5148, 0.9786, 0.5022], ["O", 0.0837, 0.0821, 0.8599], ["O", 0.9429, 0.806, 0.3499], ["O", 0.6372, 0.6616, 0.0329]]}, "structure_after_r2scan": {"lattice_angstrom": [[11.696, -0.127, 0.192], [-0.127, 11.604, 0.267], [0.192, 0.267, 11.59]], "sites_fractional": [["O", 0.7822, 0.6688, 0.2429], ["Ti", 0.2429, 0.5729, 0.8891], ["Ti", 0.7046, 0.3772, 0.5908], ["B", 0.9889, 0.8689, 0.6763], ["Ti", 0.9349, 0.0615, 0.842], ["O", 0.0922, 0.2376, 0.1856], ["O", 0.4805, 0.0009, 0.8028], ["O", 0.6684, 0.7643, 0.6512], ["Ti", 0.6226, 0.3521, 0.8663], ["N", 0.6079, 0.7579, 0.3786], ["O", 0.8408, 0.6566, 0.8135], ["Ti", 0.735, 0.133, 0.3794], ["Ti", 0.6372, 0.3758, 0.3289], ["O", 0.723, 0.3157, 0.7415], ["O", 0.7321, 0.5252, 0.5918], ["O", 0.8484, 0.0088, 0.9702], ["O", 0.5623, 0.4868, 0.7836], ["O", 0.2683, 0.2947, 0.4775], ["O", 0.4447, 0.9241, 0.2492], ["B", 0.2562, 0.4074, 0.5007], ["Ti", 0.9608, 0.7936, 0.1615], ["Ti", 0.788, 0.7962, 0.7492], ["B", 0.9633, 0.272, 0.9829], ["Ti", 0.2102, 0.8247, 0.0089], ["O", 0.4953, 0.7577, 0.7709], ["O", 0.8584, 0.5262, 0.0697], ["Ti", 0.967, 0.5638, 0.7659], ["N", 0.1625, 0.477, 0.4497], ["O", 0.6317, 0.4338, 0.1685], ["Ti", 0.7574, 0.8965, 0.0287], ["O", 0.8848, 0.3501, 0.5795], ["Ti", 0.762, 0.3782, 0.0796], ["O", 0.9086, 0.2196, 0.8955], ["O", 0.7956, 0.7149, 0.4637], ["O", 0.6665, 0.2011, 0.2463], ["O", 0.9295, 0.5568, 0.3982], ["Ti", 0.9481, 0.2641, 0.2533], ["N", 0.3494, 0.9093, 0.9943], ["Ti", 0.9643, 0.7159, 0.4632], ["O", 0.0733, 0.3087, 0.966], ["Ti", 0.914, 0.2874, 0.732], ["O", 0.2305, 0.4922, 0.0321], ["Ti", 0.4594, 0.9698, 0.0979], ["Ti", 0.9835, 0.453, 0.5026], ["O", 0.0979, 0.5899, 0.837], ["O", 0.1189, 0.6868, 0.4461], ["O", 0.2863, 0.1825, 0.7478], ["N", 0.4754, 0.1338, 0.0885], ["Ti", 0.2767, 0.5762, 0.1786], ["Ti", 0.411, 0.2688, 0.0203], ["O", 0.8883, 0.1327, 0.711], ["O", 0.7144, 0.2983, 0.4448], ["O", 0.5379, 0.383, 0.5975], ["O", 0.0303, 0.3504, 0.3708], ["O", 0.7031, 0.4722, 0.9535], ["Ti", 0.1625, 0.2232, 0.8319], ["O", 0.127, 0.8526, 0.8728], ["O", 0.9112, 0.4315, 0.8135], ["O", 0.3335, 0.3121, 0.1484], ["O", 0.0716, 0.2976, 0.7242], ["O", 0.2767, 0.6178, 0.3334], ["O", 0.666, 0.09, 0.5268], ["N", 0.8837, 0.1458, 0.3371], ["O", 0.268, 0.2536, 0.9598], ["O", 0.6348, 0.5143, 0.3933], ["O", 0.8283, 0.3926, 0.2497], ["O", 0.4896, 0.4108, 0.9857], ["Ti", 0.542, 0.9028, 0.3685], ["Ti", 0.7622, 0.8098, 0.3265], ["Ti", 0.1887, 0.3296, 0.0961], ["N", 0.4753, 0.1563, 0.5883], ["O", 0.9343, 0.7942, 0.6076], ["O", 0.231, 0.7059, 0.1183], ["O", 0.3305, 0.505, 0.7826], ["O", 0.6871, 0.9664, 0.339], ["O", 0.9945, 0.5642, 0.6088], ["B", 0.1269, 0.4163, 0.3439], ["Ti", 0.4275, 0.2966, 0.5106], ["Ti", 0.3987, 0.8652, 0.8372], ["Ti", 0.6544, 0.6375, 0.4875], ["O", 0.4966, 0.2477, 0.8445], ["O", 0.8687, 0.7548, 0.026], ["O", 0.4309, 0.5742, 0.146], ["O", 0.9016, 0.2843, 0.0845], ["N", 0.6222, 0.9716, 0.0697], ["O", 0.1018, 0.8916, 0.6711], ["O", 0.0063, 0.6437, 0.1895], ["O", 0.8193, 0.8838, 0.1801], ["O", 0.1687, 0.4426, 0.2365], ["O", 0.7202, 0.8342, 0.8745], ["Ti", 0.4353, 0.1398, 0.748], ["B", 0.1904, 0.6035, 0.4118], ["B", 0.1708, 0.8829, 0.7661], ["Ti", 0.5525, 0.5284, 0.0667], ["O", 0.9139, 0.9109, 0.7591], ["O", 0.3454, 0.4519, 0.5585], ["O", 0.0802, 0.871, 0.1018], ["O", 0.2976, 0.7171, 0.9012], ["N", 0.6814, 0.261, 0.0002], ["O", 0.285, 0.9015, 0.7417], ["Ti", 0.4566, 0.5015, 0.682], ["B", 0.5579, 0.7268, 0.6807], ["O", 0.4942, 0.3184, 0.3703], ["O", 0.5183, 0.6441, 0.6045], ["B", 0.5512, 0.0701, 0.5407], ["Ti", 0.8795, 0.5573, 0.2321], ["Ti", 0.6334, 0.1377, 0.1016], ["Ti", 0.7828, 0.633, 0.9761], ["O", 0.5024, 0.969, 0.5032], ["O", 0.0872, 0.0864, 0.858], ["O", 0.945, 0.812, 0.339], ["O", 0.6407, 0.6638, 0.0309]]}, "run_times": ["r²SCAN and HSE06 on the channel in our DFT code, 2 runs (3 to 12 atoms): 22 to 28 s each on 16 vCPUs (AMD EPYC, Intel Xeon).", "melt and quench of the film with PET-MAD, 16 runs (138 atoms): 1,077 to 2,976 s each on 4 vCPUs (AMD EPYC, Intel Xeon).", "relaxation of the sheet on the film with PET-MAD and D3, 16 runs (174 atoms): 330 to 951 s each on 4 vCPUs (AMD EPYC, Intel Xeon).", "r²SCAN+rVV10 relaxation of the stack in our DFT code, 16 runs (174 atoms): 72 to 234 s each on 16 vCPUs (AMD EPYC, Intel Xeon).", "melt, quench and vibrations of the glass with PET-MAD, on its energy's gradient, 6 runs (112 atoms): 3,371 to 3,524 s each on 4 vCPUs (AMD EPYC).", "r²SCAN relaxation of the glass in our DFT code, 6 runs (112 atoms): 253 to 934 s each on 16 vCPUs (AMD EPYC, Intel Xeon).", "levels of the glass in our DFT code, once with HSE06 and twice with dielectric-dependent PBE0, 6 runs (112 atoms): 354 to 699 s each on 16 vCPUs (AMD EPYC, Intel Xeon)."]}